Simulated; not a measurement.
{"series": "Scattering at TiSi2(001), under a thin layer or a sheet", "what_changes": "the layer", "about": "These values are gathered from the members' own records, and the series may have further members that aren't given here. A pair of members is compared in the methods that have both. The methods disagree on it if two put it in opposite orders, each by more than any stated margin, and it's otherwise too close to tell if one is within that margin. Signs are counted likewise. A percentage is null where the mean size is within the margin. Agreement between methods doesn't show that they're right.", "quantities": [{"quantity": "drift_lost", "methods_and_checks": ["Plane-wave PAW DFT in the DFT code gave the probabilities with which the face reflects each Bloch state at the Fermi level of a half-infinite crystal into each other one. Boltzmann's equation then gave what that costs a current along the face, with the crystal's own band velocities and one mean free path for all states. Nothing is fitted. Structures were relaxed in r²SCAN (with rVV10 under a sheet), in cells about 1 nm wide, but for steps and ordered layers. A learned potential first relaxed any defects and roughness, and annealed or melted any cover that was laid at random, which may have ordered. All methods share those structures. Faces and their endings were chosen by their geometry, and not by their energies. drift_lost is 0 for a face that keeps every electron's velocity along it, and 1 for a diffuse one, and it passes 1 where electrons are turned back. One minus it is the specularity that gives a thick film the same resistivity under Fuchs' boundary condition on this crystal's own Fermi surface. That isn't the one that the free-electron formula would fit, nor the share that keeps its wavevector. The added resistivity times the thickness is for one such face on a film that is much thicker than the mean free path, and doesn't depend on that path. Both are means over the current's directions in the face, unless one is named. A point defect's cross-section is the rise in drift_lost over the flat bare face's, times the area for each defect. The atoms are frozen. Left out are roughness on scales beyond the cell, any conduction by surface states or by a covering layer itself, collisions while an electron lingers at the face, and a thin film's own quantised bands. This method missed its lab check. The main method differed from 14 measured rises in resistivity of thin single-crystal films, of 6 elemental metals, by a factor of 1.8 on average (all too low), with a guessed roughness or cover and the other face diffuse. In the one magnet it was over fourfold too low. It differed from 12 measured effects of covering or roughening a face by a factor of 2.0 on average, and on differences between one metal's covers did hardly better than predicting none. Nearly all of those measurements are from one laboratory. No compound has a firm check. Earlier calculations of scattering at faces missed too. For adsorbates in eight small cells, a cutoff of 570 eV, a thicker slab and a denser self-consistent mesh each moved drift_lost by at most 1.5%, four times the summed k-points by at most 3% (but one bare face's by 7%), and a deeper and finer relaxation by at most 6%. Cells 1.5 times as wide moved it by at most 3% for four rough faces and by +13% for an oxidised one, and raised four lone adsorbates' cross-sections by 0 to 23%. A smearing of 0.2 eV can itself change a face's reflections. Quantum wave packets, in tight-binding models fitted to DFT, were run on wide unrelaxed films 4 to 10 nm thick, with a lifetime of 15 fs. Their rise over the bulk's resistivity was the following multiple of this model's for the same finite film: 1.07 to 1.4 for rough Cu(111) and Cu(100), 1.4 to 1.6 for rough Rh(111), 1.6 to 2.4 for rough Mo(100), 0.8 to 0.9 for flat Cu(111), 1.2 to 1.3 for flat Rh(111), and 1.6 to 1.9 for flat Mo(100). On flat Cu(100) they gave a rise of 2 to 4%, where this model gives under 0.5%."], "members": [{"member": "flat and bare", "note": "In this cell the flat bare face is reconstructed, with its outermost atoms 0.16 Å rms off the crystal's period. It may differ in another cell or when warm.", "r²SCAN": 0.263, "PBEsol": 0.246, "LAK": 0.267}, {"member": "a thin quenched layer of Al2O3", "note": "In this cell the flat bare face is reconstructed, with its outermost atoms 0.16 Å rms off the crystal's period. It may differ in another cell or when warm.", "r²SCAN": 0.548, "PBEsol": 0.551, "LAK": 0.552}, {"member": "a thin quenched layer of Co"}, {"member": "a thin quenched layer of Ru", "note": "In this cell the flat bare face is reconstructed, with its outermost atoms 0.16 Å rms off the crystal's period. It may differ in another cell or when warm. So thin a metal can crystallise as it cools, and its scattering then hangs on how its count of atoms fits the cell. Here each sample formed planes, of 24+23 atoms.", "r²SCAN": 0.623, "PBEsol": 0.626, "LAK": 0.62}, {"member": "a thin quenched layer of Si3N4", "note": "In this cell the flat bare face is reconstructed, with its outermost atoms 0.16 Å rms off the crystal's period. It may differ in another cell or when warm. Its two samples' drift_lost differs by 0.06.", "r²SCAN": 0.806, "PBEsol": 0.805, "LAK": 0.809}, {"member": "a thin quenched layer of SiC", "note": "In this cell the flat bare face is reconstructed, with its outermost atoms 0.16 Å rms off the crystal's period. It may differ in another cell or when warm.", "r²SCAN": 0.786, "PBEsol": 0.779, "LAK": 0.795}, {"member": "a thin quenched layer of SiO2", "note": "In this cell the flat bare face is reconstructed, with its outermost atoms 0.16 Å rms off the crystal's period. It may differ in another cell or when warm. Its two samples' drift_lost differs by 0.13.", "r²SCAN": 0.73, "PBEsol": 0.731, "LAK": 0.733}, {"member": "a thin quenched layer of SiO2 with about 4 more O atoms on each nm²", "note": "In this cell the flat bare face is reconstructed, with its outermost atoms 0.16 Å rms off the crystal's period. It may differ in another cell or when warm.", "r²SCAN": 0.821, "PBEsol": 0.822, "LAK": 0.826}, {"member": "a thin quenched layer of SiOCH", "note": "In this cell the flat bare face is reconstructed, with its outermost atoms 0.16 Å rms off the crystal's period. It may differ in another cell or when warm.", "r²SCAN": 0.786, "PBEsol": 0.792, "LAK": 0.788}, {"member": "a thin quenched layer of Ta", "note": "In this cell the flat bare face is reconstructed, with its outermost atoms 0.16 Å rms off the crystal's period. It may differ in another cell or when warm. So thin a metal can crystallise as it cools, and its scattering then hangs on how its count of atoms fits the cell. Here one sample formed planes, of 1+18+20+2 atoms.", "r²SCAN": 0.823, "PBEsol": 0.82, "LAK": 0.826}, {"member": "a thin quenched layer of TaN", "note": "In this cell the flat bare face is reconstructed, with its outermost atoms 0.16 Å rms off the crystal's period. It may differ in another cell or when warm. Its two samples' drift_lost differs by 0.06.", "r²SCAN": 0.814, "PBEsol": 0.809, "LAK": 0.818}, {"member": "a thin quenched layer of TiN", "note": "In this cell the flat bare face is reconstructed, with its outermost atoms 0.16 Å rms off the crystal's period. It may differ in another cell or when warm. So thin a layer of TiN can crystallise as it cools, and its scattering then hangs on how its count of atoms fits the cell.", "r²SCAN": 0.734, "PBEsol": 0.742, "LAK": 0.738}]}]}